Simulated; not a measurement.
{"formula": "PtCu2Sn4", "space_group": "R-3m", "property": "Bader charges", "method": {"name": "r²SCAN, with Bader's analysis of the density", "program": "our DFT code", "known_error": "In our tests on over 100 crystals, our DFT code's and VASP's mean charges of an element differed by 0.01 e in the median, and by about 0.3 e at most, in perchlorates, where our DFT code's match a calculation with all the electrons."}, "notes": ["Sites are numbered by element in the order of the structure's list, and are given only where an element's atoms differ by 0.05 e or more.", "A Bader charge is not an oxidation state: in a salt it's usually smaller, and in an alloy it also counts how the atoms share the space.", "Our own script averages the atoms' charges, and gives any maximum of the density on a bond between two like atoms of a non-metal or metalloid to those atoms.", "Electrons between the atoms, as in an electride, count as an atom's unless the density has a maximum there.", "The values leave out spin–orbit coupling.", "The remaining notes are on the crystal's structure and ground state.", "r²SCAN puts grey tin, the reference for Sn, about 0.1 eV per atom too far below white tin, the metal (against the real difference in Mehl et al., arXiv:2010.07168). So a metal's formation energy can be about 0.1 eV too high for each Sn atom, as our fit to measured intermetallics also finds, with a wide scatter. That changes its energy above the hull only where elemental Sn is a competing phase."], "structure": {"cell": {"a": 4.288, "c": 26.976}, "sites": [["Pt", "3a", 0, 0, 0], ["Cu", "6c", 0, 0, 0.0975], ["Sn", "6c", 0, 0, 0.1999], ["Sn", "6c", 0, 0, 0.379]], "relaxed_in": "r²SCAN", "starting_structure": "a calculated one from the Alexandria database"}, "values": {"mean_charges_e": {"Pt": -1.14, "Cu": -0.2, "Sn": 0.38}, "charges_of_unlike_sites_e": {"Sn1": 0.16, "Sn2": 0.61}, "mean_basin_volumes_Å3": {"Pt": 23.4, "Cu": 14.8, "Sn": 22.6}}, "ground_state": {"method": "r²SCAN", "program": "our DFT code", "energy_above_hull_meV_per_atom": 48, "magnetic_order": "none"}, "run_times": {"this_property": ["Our DFT code, r²SCAN single point with Bader charges (7 atoms, 722 k-points): 22 s on 4 vCPUs (AMD EPYC)."]}}